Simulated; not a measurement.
{"formula": "C8H19ClGaN", "space_group": "P-1", "property": "effective masses", "method": {"name": "r²SCAN+rVV10 without spin–orbit coupling or phonons, as the bare bands' conductivity masses, averaged over each edge's carriers at 300 K", "program": "The DFT code and BoltzTraP2 26.3.1", "known_error": "We have no test on crystals of molecules, whose masses depend strongly on the functional, and whose real carriers often hop as small polarons."}, "notes": ["A carrier's mass is the harmonic mean over directions.", "The distance to the next band is the least at one k-point, among the states within 0.1 eV of the edge.", "Values are capped at 50 mₑ. A heavier mass is only rough, and the interpolation's noise can make it far too light.", "The remaining notes are on the crystal's structure and ground state.", "In a crystal of molecules, the gap in r²SCAN+rVV10 was typically 35 to 45% narrower than by G₀W₀ in our tests."], "structure": {"cell": {"a": 7.412, "b": 8.759, "c": 8.881, "alpha": 85.07, "beta": 74.39, "gamma": 69.51}, "sites": [["N", "2i", 0.1579, 0.395, 0.3878], ["H", "2i", 0.0276, 0.6508, 0.7298], ["H", "2i", 0.0233, 0.8279, -0.0056], ["H", "2i", 0.1099, 0.0109, 0.6779], ["H", "2i", 0.1544, 0.6275, 0.0433], ["H", "2i", 0.1834, 0.7954, 0.1188], ["H", "2i", 0.1766, 0.4252, 0.8631], ["H", "2i", 0.1803, 0.0782, 0.3623], ["H", "2i", 0.1857, 0.0822, 0.1631], ["H", "2i", 0.1912, 0.3698, 0.146], ["H", "2i", 0.2564, -0.0141, 0.8119], ["H", "2i", 0.3063, 0.2227, 0.9078], ["H", "2i", 0.3389, 0.0468, 0.6181], ["H", "2i", 0.3756, 0.298, 0.7191], ["H", "2i", 0.3912, 0.0936, 0.2188], ["H", "2i", 0.3467, 0.6466, 0.751], ["H", "2i", 0.3792, 0.4162, 0.4813], ["H", "2i", 0.428, 0.2189, 0.4161], ["H", "2i", 0.4494, 0.5096, 0.202], ["H", "2i", 0.4851, 0.6937, 0.8618], ["Ga", "2i", 0.0114, 0.6375, 0.4015], ["C", "2i", 0.0754, 0.7517, 0.0896], ["C", "2i", 0.1012, 0.2387, 0.7698], ["C", "2i", 0.1323, 0.3171, 0.2563], ["C", "2i", 0.2067, 0.0611, 0.7153], ["C", "2i", 0.2289, 0.1327, 0.2504], ["C", "2i", 0.2474, 0.301, 0.8161], ["C", "2i", 0.3713, 0.3481, 0.3874], ["C", "2i", 0.4965, 0.6185, 0.7655], ["Cl", "2i", 0.22, 0.7462, 0.4509]], "relaxed_in": "r²SCAN+rVV10", "starting_structure": "a measured one from the Crystallography Open Database"}, "values": {"electron_mass_mₑ": 1.3, "electron_masses_by_direction_mₑ": {"at 4° from [110]": 0.82, "at 20° from [1−1−1]": 1.2, "at 4° from [1−11]": 6.2}, "electron_density_of_states_mass_mₑ": 1.7, "effective_density_of_conduction_states_at_300_K_per_cm3": 5.7e+19, "conduction_bottom_at": "Γ", "distance_to_the_next_conduction_band_eV": 0.33, "hole_mass_mₑ": 2.6, "hole_masses_by_direction_mₑ": {"at 11° from [01−1]": 1.1, "at 12° from [011]": 3.7, "at 2° from the normal to the bc plane": "over 50"}, "hole_density_of_states_mass_mₑ": 4.4, "effective_density_of_valence_states_at_300_K_per_cm3": 2.3e+20, "valence_top_at": "Γ", "distance_to_the_next_valence_band_eV": 0.61}, "ground_state": {"method": "r²SCAN+rVV10", "program": "dft", "energy_above_hull_meV_per_atom": 75, "magnetic_order": "none"}, "notes_on_the_results": {"notes": ["Holes, whose edge lies at Γ: 1.12 mₑ at 11° from [01−1], 3.74 at 12° from [011] and 86 at 2° from the normal to the bc plane, with a harmonic mean of 2.57. Their density-of-states mass, with all bands and valleys, is 4.35 mₑ. At the edge's own wavevector, the next band lies 0.79 eV lower. Among the states within 0.1 eV of the edge, that vertical distance falls to about 0.61 eV.", "The remaining notes are on the crystal's structure and ground state.", "Its volume ends 6% smaller than in the measured structure from which it began. The calculation leaves out thermal and zero-point expansion."]}, "run_times": {"this_property": ["r²SCAN+rVV10 single point with band energies, 5 runs (60 atoms, 3×3×3 k-mesh): from 25 s (bands at 61 k-points) to 71 s (bands at 320 k-points) on 16 vCPUs (Intel Xeon), summing to 4.4 min.", "BoltzTraP2, band interpolation and Boltzmann transport (60 atoms, 3 bands, 584 irreducible k-points): 4 s on 4 vCPUs (Intel Xeon).", "Together these used 70 vCPU-minutes."]}}